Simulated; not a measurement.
{"material": "AlN with Mg on 8.33% of the cation sites and Ti on 8.33% of the cation sites, as a (0001) film at -1% biaxial strain", "series": ["AlN with 4 Mg on cation sites and 4 Ti on cation sites, in a cell of 48 formula units, as a film: the strain changes", "AlN with 4 X on cation sites and 4 Ti on cation sites, in a cell of 48 formula units, as a film at -1% strain: the element X changes", "AlN with 4 Mg on cation sites and 4 X on cation sites, in a cell of 48 formula units, as a film at -1% strain: the element X changes", "AlN with n Mg on cation sites and n Ti on cation sites, in a cell of 48 formula units, as a film at -1% strain: the number n changes"], "method": "Plane-wave PAW DFT in our DFT code, with static nuclei, in a neutral periodic cell of 48 formula units, Al40Mg4Ti4N48. Structures were searched with the learned potential PET-MAD, which also proposed the steps, and relaxed on r²SCAN+rVV10's forces at the k-point (¼, ¼, ¼). Values in r²SCAN, PBEsol and LDA are each relaxed again in that functional, on its own lattice, and HSE06's are single points on the r²SCAN+rVV10 structures. Energies, gaps and charges are taken on four k-points that include Γ, after a search for lower electronic states, which also tries spin in the main method, and in the others if the gap is narrow. A gap is between the last filled and the first empty level there, a defect's included. The smooth cutoff is centred at 570 eV, or 510 eV in HSE06. The film is a bulk cell with no surfaces, whose plane is held at this strain from the same composition's stress-free wurtzite phase (positive is tensile). Its height is free. The cations are in one fixed quasi-random arrangement. Coordinations are Hoppe's effective ones, with their weighted bond lengths. The dopants' and vacancies' sites aren't searched again in the reversed state, so it can differ in energy. Uniform reversal is a climbing elastic band on which the columns of atoms along c are held in step. The atoms are otherwise free. A barrier is its top over the starting state. That top wasn't tested for a second unstable direction, so a lower way may lie beside it. The polarisation is half the charge that a reversal moves along c, by Berry phases. Those phases, and the images' and the reversed state's energies, are at (¼, ¼, ¼). The steepest slope is the field along c at which the band's own path would run downhill throughout. Nothing is relaxed in a field, so it only estimates the intrinsic coercive field. Real films switch by nuclei and moving walls, at lower fields. The free path holds no atoms, and its barrier depends on the cell's size. It was searched with PET-MAD, on which its way between the saddles rests. The other methods have only the saddle that is highest in the main one.", "known_errors": ["The checks against measurements give mean differences, for r²SCAN+rVV10 unless another method is named. Our marks were set beforehand. A value's is in brackets, and changes between compositions or stresses have to be within 50% of their size, with 80% going the right way.", "The polarisation, against the remanent one of AlScN, AlBN, AlYN, AlGdN, GaScN and ZnMgO films: 7% off on 15 values (mark 10%); the changes are 37% off; 6 of 6 go the right way. This met our marks.", "The steepest slope of a uniform reversal's energy against its polarisation, in stress-free cells, against alloy films' coercive fields: 4.0 times as large on 9 values (mark 50%). This missed our marks. In clamped AlScN it's 6 times. Films switch by nuclei and moving walls.", "That slope's relative changes, against those of coercive fields: the changes are 39% off; 12 of 14 go the right way. This met our marks.", "Barriers have no measured values. Other dopants weren't checked, nor the effects of vacancies.", "VASP's r²SCAN+rVV10 differs by 1% on 6 barriers (of 228 meV per formula unit on average).", "In undoped crystals, on 24 barriers (of 409 meV per formula unit on average), the differences from the RPA are 3% for r²SCAN+rVV10, 4% for r²SCAN, 8% for PBEsol, 4% for LDA and 2% for HSE06.", "The free path is searched twice, the second time harder, and the lower sound one is kept. ", "Our DFT code warns that the Berry phases' mesh is coarse, but 2×2×4 k-points changed 7 polarisations by 0.2% at most.", "Another quasi-random arrangement of the dopants changed 12 uniform barriers by 4% on average, and 19 meV per formula unit at most."], "starting_state": {"r²SCAN+rVV10": {"a_A": 3.116, "c_A": 5.015, "c_over_a": 1.61, "mean_u": 0.3816, "least_and_most_buckling_of_a_column_A": [0.47, 0.65], "volume_per_cation_site_A3": 21.08, "by_element": {"Al": {"coordination": 4.0, "bond_A": 1.882, "bader_charge_e": 2.5}, "Mg": {"coordination": 4.0, "bond_A": 2.03, "bader_charge_e": 1.69}, "Ti": {"coordination": 3.9, "bond_A": 1.915, "bader_charge_e": 2.04}, "N": {"coordination": 3.9, "bond_A": 1.893, "bader_charge_e": -2.39}}, "mean_stress_in_the_plane_GPa": -4.4}, "gap_eV": {"r²SCAN+rVV10": 2.33, "HSE06": 3.25}}, "uniform_reversal": {"by the layered hexagonal structure": {"motion": "Each buckled layer flattens, and buckles the other way.", "barrier_meV_per_formula_unit": {"r²SCAN+rVV10": 395.1, "r²SCAN": 400.5, "PBEsol": 357.2, "LDA": 361.5, "HSE06": 391.3}, "polarisation_uC_per_cm2": {"r²SCAN+rVV10": 134.2, "r²SCAN": 134.0, "PBEsol": 133.1, "LDA": 135.2}, "steepest_slope_as_a_field_there_and_back_MV_per_cm": {"r²SCAN+rVV10": [35.0, 33.8], "r²SCAN": [35.2, 33.9], "PBEsol": [32.0, 30.7], "LDA": [33.2, 31.9]}, "reversed_state's_energy_meV_per_formula_unit": {"r²SCAN+rVV10": 5.8, "r²SCAN": 5.8, "PBEsol": 5.5, "LDA": 5.6}, "r²SCAN+rVV10": {"anions'_mean_travel_against_the_cations_A": 1.188, "effective_charge_of_an_anion_over_that_travel_e": -2.97, "images": {"charge_switched_uC_per_cm2": [0.0, 8.0, 20.2, 38.7, 65.3, 98.5, 133.5, 168.9, 202.6, 229.6, 248.1, 260.3, 268.4], "energy_meV_per_formula_unit": [0.0, 20.0, 74.1, 157.9, 264.5, 359.1, 395.2, 358.7, 263.6, 158.2, 76.9, 24.9, 5.8], "largest_force_left_eV_per_A": 0.06}}, "top": {"r²SCAN+rVV10": {"a_A": 3.116, "c_A": 4.456, "c_over_a": 1.43, "mean_u": 0.4995, "least_and_most_buckling_of_a_column_A": [0.0, 0.01], "volume_per_cation_site_A3": 18.73, "by_element": {"Al": {"coordination": 3.4, "bond_A": 1.811, "bader_charge_e": 2.52}, "Mg": {"coordination": 3.8, "bond_A": 1.94, "bader_charge_e": 1.69}, "Ti": {"coordination": 3.9, "bond_A": 1.879, "bader_charge_e": 2.04}, "N": {"coordination": 3.5, "bond_A": 1.824, "bader_charge_e": -2.42}}, "mean_stress_in_the_plane_GPa": -38.6}, "gap_eV": {"r²SCAN+rVV10": 1.35, "HSE06": 2.24}}}}, "lowest_free_path_found": {"search": "PET-MAD relaxed 10 paths, towards 1 reversed state. The one that was kept, by its r²SCAN+rVV10 top, began as the route by the layered hexagonal structure, taken by single columns. It has 23 high summits in PET-MAD, of which r²SCAN+rVV10 refined 1.", "barrier_meV_per_formula_unit": {"r²SCAN+rVV10": 83.5, "r²SCAN": 79.9, "PBEsol": 81.2, "LDA": 84.5, "HSE06": 79.9}, "r²SCAN+rVV10": {"barrier_eV_per_cell": 4.01, "barrier_over_the_lowest_uniform_one": 0.21, "columns_at_the_top": {"under a fifth of the way": 13, "on their way": 1, "over four fifths of the way": 10}}, "top": {"r²SCAN+rVV10": {"a_A": 3.116, "c_A": 5.093, "c_over_a": 1.635, "mean_u": 0.4826, "least_and_most_buckling_of_a_column_A": [-0.68, 0.67], "volume_per_cation_site_A3": 21.4, "by_element": {"Al": {"coordination": 3.9, "bond_A": 1.874, "bader_charge_e": 2.5}, "Mg": {"coordination": 3.9, "bond_A": 2.023, "bader_charge_e": 1.69}, "Ti": {"coordination": 4.0, "bond_A": 1.912, "bader_charge_e": 2.04}, "N": {"coordination": 3.9, "bond_A": 1.885, "bader_charge_e": -2.4}}, "mean_stress_in_the_plane_GPa": -5.8}, "gap_eV": {"r²SCAN+rVV10": 2.23, "HSE06": 3.17}}}, "changes": {"from": "AlN with Mg on 8.33% of the cation sites and Ti on 8.33% of the cation sites, as a (0001) film at 0% biaxial strain", "the barrier to uniform reversal by the layered hexagonal structure, in meV per formula unit": {"r²SCAN+rVV10": 76.2, "r²SCAN": 74.8, "PBEsol": 74.1, "LDA": 77.4, "HSE06": 75.0, "methods_agree_on_the_sign": "yes"}, "the barrier on the lowest free path found, in meV per formula unit": {"r²SCAN+rVV10": 3.6, "r²SCAN": 3.5, "PBEsol": 4.0, "LDA": 4.1, "HSE06": 3.7, "methods_agree_on_the_sign": "yes"}, "the polarisation that reverses by the layered hexagonal structure, in μC/cm²": {"r²SCAN+rVV10": 5.2, "r²SCAN": 5.1, "PBEsol": 5.4, "LDA": 5.6, "methods_agree_on_the_sign": "yes"}}, "r²SCAN+rVV10_structure_at_the_top_by_the_layered_hexagonal_structure": {"cell_A": [[9.347, 0.0, 0.0], [0.0, 10.793, 0.0], [0.0, 0.0, 8.913]], "fractional_positions": {"Al": "0.0035 0.9998 0.9733; 0.1678 0.2464 0.9724; 0.0006 0.1648 0.2200; 0.1667 0.4134 0.2132; 0.9956 0.9997 0.4678; 0.1630 0.2484 0.4685; 0.9996 0.1653 0.7211; 0.1624 0.4111 0.7266; 0.0015 0.5006 0.9656; 0.1668 0.7542 0.9523; 0.0024 0.6683 0.2201; 0.1671 0.9197 0.2316; 0.9975 0.5008 0.4757; 0.1639 0.7511 0.4883; 0.9994 0.6658 0.7214; 0.1649 0.9218 0.7098; 0.3313 0.0005 0.9720; 0.4965 0.2491 0.9597; 0.3340 0.1673 0.2321; 0.4965 0.4113 0.2134; 0.5039 0.2478 0.4809; 0.3314 0.1643 0.7092; 0.3322 0.4994 0.9537; 0.4995 0.7511 0.9496; 0.4996 0.9228 0.2205; 0.5039 0.7525 0.4919; 0.5015 0.9227 0.7208; 0.8347 0.2509 0.9616; 0.6636 0.1656 0.2083; 0.6699 0.0002 0.4689; 0.8313 0.2477 0.4795; 0.6676 0.1633 0.7321; 0.8361 0.4156 0.7212; 0.6656 0.4996 0.9523; 0.8364 0.7487 0.9639; 0.8338 0.9195 0.2088; 0.6682 0.5001 0.4897; 0.8350 0.7530 0.4779; 0.6718 0.6695 0.7211; 0.8347 0.9183 0.7323", "Mg": "0.3351 0.0000 0.4692; 0.5018 0.4128 0.7268; 0.3329 0.6698 0.7231; 0.6655 0.9993 0.9718", "Ti": "0.3310 0.6673 0.2169; 0.3325 0.4971 0.4865; 0.8333 0.4144 0.2205; 0.6669 0.6685 0.2209", "N": "0.0001 0.0008 0.2199; 0.1650 0.2492 0.2202; 0.9971 0.1666 0.4686; 0.1588 0.4148 0.4668; 0.9985 0.0021 0.7208; 0.1638 0.2478 0.7201; 0.9990 0.1674 0.9720; 0.1664 0.4152 0.9720; 0.0041 0.5018 0.2198; 0.1645 0.7528 0.2208; 0.9990 0.6651 0.4684; 0.1568 0.9133 0.4683; 0.0000 0.4992 0.7212; 0.1570 0.7558 0.7195; 0.0029 0.6652 0.9724; 0.1664 0.9168 0.9729; 0.3318 0.0024 0.2170; 0.4997 0.2485 0.2209; 0.3323 0.1777 0.4706; 0.5058 0.4162 0.4640; 0.3318 0.9992 0.7246; 0.5006 0.2393 0.7195; 0.3323 0.1671 0.9703; 0.4985 0.4185 0.9752; 0.3313 0.4957 0.2252; 0.5002 0.7548 0.2211; 0.3347 0.6703 0.4643; 0.5100 0.9125 0.4672; 0.3232 0.4952 0.7124; 0.5107 0.7544 0.7204; 0.3326 0.6652 0.9758; 0.4906 0.9114 0.9735; 0.6686 0.0009 0.2234; 0.8335 0.2469 0.2196; 0.6689 0.1666 0.4685; 0.8329 0.4157 0.4672; 0.6706 0.9997 0.7162; 0.8340 0.2512 0.7216; 0.6675 0.1771 0.9709; 0.8341 0.4188 0.9744; 0.6612 0.4973 0.2208; 0.8375 0.7515 0.2201; 0.6691 0.6653 0.4668; 0.8339 0.9154 0.4685; 0.6769 0.5049 0.7214; 0.8360 0.7506 0.7214; 0.6671 0.6660 0.9748; 0.8432 0.9113 0.9718"}}, "run_times": ["one route's r²SCAN+rVV10 relaxations and elastic bands in our DFT code, with starts and steps from PET-MAD (96 atoms): 561 s on 8 vCPUs (AMD EPYC 9755).", "a search for paths with PET-MAD, and its r²SCAN+rVV10 saddles in our DFT code, 2 runs (96 atoms): 2,835 to 6,543 s each on 16 vCPUs (AMD EPYC 9755).", "r²SCAN+rVV10 single points in our DFT code, with a search for lower electronic states and Bader charges (96 atoms): 389 s on 8 vCPUs (AMD EPYC 9755).", "the phases, bands and saddle relaxed again in r²SCAN, in our DFT code, with steps from PET-MAD (96 atoms): 354 s on 8 vCPUs (AMD EPYC 9755).", "r²SCAN single points in our DFT code, with a search for lower electronic states (96 atoms): 190 s on 8 vCPUs (AMD EPYC 9755).", "the phases, bands and saddle relaxed again in PBEsol, in our DFT code, with steps from PET-MAD (96 atoms): 292 s on 8 vCPUs (AMD EPYC 9755).", "PBEsol single points in our DFT code, with a search for lower electronic states (96 atoms): 45 s on 8 vCPUs (AMD EPYC 9755).", "the phases, bands and saddle relaxed again in LDA, in our DFT code, with steps from PET-MAD (96 atoms): 375 s on 8 vCPUs (AMD EPYC 9755).", "LDA single points in our DFT code, with a search for lower electronic states (96 atoms): 46 s on 8 vCPUs (AMD EPYC 9755).", "HSE06 single points in our DFT code, with a search for lower electronic states (96 atoms): 26 s on one H100.", "r²SCAN+rVV10 single points in our DFT code, with a search for lower electronic states and Berry phases (96 atoms): 387 s on 8 vCPUs (AMD EPYC 9755).", "r²SCAN single points in our DFT code, with a search for lower electronic states and Berry phases (96 atoms): 352 s on 8 vCPUs (AMD EPYC 9755).", "PBEsol single points in our DFT code, with a search for lower electronic states and Berry phases (96 atoms): 123 s on 8 vCPUs (AMD EPYC 9755).", "LDA single points in our DFT code, with a search for lower electronic states and Berry phases (96 atoms): 77 s on 8 vCPUs (AMD EPYC 9755)."]}